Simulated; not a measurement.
{"formula": "BaCoO2Br", "space_group": "Cmcm", "property": "altermagnetism and spin splitting", "method": {"name": "r²SCAN+U (U = 2.3 eV on Co)", "program": "dft", "known_error": "Its classing of a given order agreed with a second analysis for all 137 antiferromagnets in our tests, so it is as sure as the calculated order and structure."}, "notes": ["The remaining notes are on the crystal's structure and ground state.", "In our tests on oxides, the gap in r²SCAN with a U missed measured ones by 0.5 eV on average, and was about as often too wide as too narrow.", "r²SCAN+U can choose the wrong magnetic order, or give one to a crystal that really has none."], "values": {"is_altermagnet": false, "largest_spin_moment_within_a_sphere_μB": 1.74}, "structure": {"cell": {"a": 5.84, "b": 13.941, "c": 5.414}, "sites": [["Ba", "4c", 0, 0.1199, 0.25], ["Co", "4c", 0, 0.492, 0.25], ["O", "8e", 0.2889, 0, 0], ["Br", "4c", 0, 0.7436, 0.25]], "relaxed_in": "r²SCAN+U (U = 2.3 eV on Co)", "starting_structure": "a calculated one from the Alexandria database"}, "ground_state": {"method": "r²SCAN+U", "program": "dft", "energy_above_hull_meV_per_atom": 15, "magnetic_order": "antiferromagnetic"}, "notes_on_the_results": {"notes": ["In the calculated order, spins are opposed in all of the Co–Co pairs at 2.72 Å. The real crystal's pattern can be another.", "It isn't an altermagnet, since an inversion takes one spin's atoms to the other's, which makes the two spins' bands the same at every k-point. None of the orders that were searched is one."]}}